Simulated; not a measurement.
{"formula": "CdNbO3F", "space_group": "P2_1/m", "property": "effective masses", "method": {"name": "r²SCAN without spin–orbit coupling or phonons, as the bare bands' conductivity masses, averaged over each edge's carriers at 300 K", "program": "The DFT code and BoltzTraP2 26.3.1", "known_error": "We have no test on bands as narrow as its holes', whose masses depend strongly on the functional, and whose real carriers often hop as small polarons, while in our tests the electrons' masses of 12 semiconductors were 8% off HSE06's."}, "notes": ["A carrier's mass is the harmonic mean over directions.", "The distance to the next band is the least at one k-point, among the states within 0.1 eV of the edge.", "Coordinates of k are in the reciprocal axes of the conventional cell.", "The remaining notes are on the crystal's structure and ground state.", "In a wide-gap oxide of Ti, V, Nb, Ta, Mo or W, the gap in r²SCAN is typically 0 to 15% below the measured edge of absorption, by our tests."], "caution": "Some of these results are doubtful; see the notes after them.", "values": {"electron_mass_mₑ": 2.4, "electron_masses_by_direction_mₑ": {"along b": 1.5, "at 8° from a": 2.1, "at 8° from the normal to the ab plane": 9.3}, "electron_density_of_states_mass_mₑ": 2.7, "effective_density_of_conduction_states_at_300_K_per_cm3": 1.1e+20, "conduction_bottom_at": "zone-boundary point k = (0.5, 0, −0.5)", "distance_to_the_next_conduction_band_eV": 0.11, "hole_mass_mₑ": 4.7, "hole_masses_by_direction_mₑ": {"at 9° from the normal to the ab plane": 3.5, "along b": 4.6, "at 9° from a": 7.0}, "hole_density_of_states_mass_mₑ": 12, "effective_density_of_valence_states_at_300_K_per_cm3": 9.9e+20, "valence_top_at": "near k = (0.56, 0, −0.22)", "distance_to_the_next_valence_band_eV": 0.0}, "structure": {"cell": {"a": 6.658, "b": 3.746, "c": 7.091, "beta": 110.73}, "sites": [["Cd", "2e", 0.1358, 0.25, 0.2089], ["Nb", "2e", 0.3402, 0.25, 0.7925], ["O", "2e", 0.1023, 0.25, 0.8814], ["O", "2e", 0.2078, 0.25, 0.5287], ["O", "2e", 0.5768, 0.25, 0.134], ["F", "2e", 0.6456, 0.25, 0.7581]], "relaxed_in": "r²SCAN", "starting_structure": "a calculated one from the Open Quantum Materials Database"}, "ground_state": {"method": "r²SCAN", "program": "dft", "energy_above_hull_meV_per_atom": 17, "magnetic_order": "none"}, "notes_on_the_results": {"notes": ["HSE06 puts the valence top near k = (0, 0.34, 0), so the holes' masses may differ from these.", "The remaining notes are on the crystal's structure and ground state.", "The crystal's relaxation began in space group P-1 with 12 atoms in the primitive cell, and ended within 0.03 Å of the higher symmetry of space group P2_1/m."]}, "run_times": {"this_property": ["r²SCAN single point with band energies (12 atoms, 54 k-points, bands at 98 k-points): 10 s on 4 vCPUs (AMD EPYC).", "r²SCAN single point with band energies, 4 runs (12 atoms, 54 k-points): from 6 s (bands at 275 k-points) to 10 s (bands at 320 k-points) on 16 vCPUs, summing to 29 s.", "BoltzTraP2, band interpolation and Boltzmann transport (12 atoms, 7 bands, 602 irreducible k-points): 9 s on 4 vCPUs (AMD EPYC).", "Together these used 9.0 vCPU-minutes."]}}